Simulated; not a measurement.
{"formula": "TaNb2Zn", "space_group": "P4/mmm", "property": "plasma frequency and Fermi velocity", "method": {"name": "r²SCAN", "program": "The DFT code and BoltzTraP2 26.3.1", "known_error": "In our tests on 28 metals, its plasma frequencies missed the measured ones by 13% in the median and were mostly too high, most of all in the magnets Fe and FeSn, at 1.7 and 2.6 times the measured."}, "notes": ["BoltzTraP2 interpolated the bands from 660 irreducible k-points. The sums over the Fermi surface are at 300 K, without spin–orbit coupling. The plasma frequency is Drude's, unscreened. All electrons are taken to have one mean free path λ, which isn't calculated. Correlations that make electrons heavier are left out."], "structure": {"cell": {"a": 3.362, "c": 6.017}, "sites": [["Ta", "1a", 0, 0, 0], ["Nb", "2h", 0.5, 0.5, 0.2557], ["Zn", "1b", 0, 0, 0.5]], "relaxed_in": "r²SCAN", "starting_structure": "a calculated one from the Alexandria database"}, "values": {"plasma_frequency_eV": 4.8, "rms_fermi_velocity_1e5_m_per_s": 4.18, "resistivity_times_mean_free_path_1e-16_ohm_m2": 9.78, "lowest_plasma_frequency_eV": 4.39, "highest_plasma_frequency_eV": 5.0, "resistivity_times_mean_free_path_along_best_axis_1e-16_ohm_m2": 8.91, "resistivity_times_mean_free_path_along_worst_axis_1e-16_ohm_m2": 12.2}, "ground_state": {"method": "r²SCAN", "program": "dft", "energy_above_hull_meV_per_atom": 57, "magnetic_order": "none"}, "notes_on_the_results": {"notes": ["The plasma frequency is 5.00 eV in the ab plane and 4.39 along c, with a root mean square of 4.80. On their own k-mesh, these sums have 0.86 states per eV and atom at the Fermi level.", "The resistivity times λ is 8.91 × 10⁻¹⁶ Ω m² in the ab plane and 12.2 along c, with a harmonic mean of 9.78."]}, "run_times": {"this_property": ["r²SCAN single point with band energies, 5 runs (4 atoms, 640 k-points): from 8 s (bands at 108 k-points) to 9 s (bands at 660 k-points) on 4 vCPUs (AMD EPYC), summing to 42 s.", "BoltzTraP2, band interpolation and Boltzmann transport, 3 runs (4 atoms, 4 bands): from 3 s (108 irreducible k-points) to 8 s (660 irreducible k-points) on 4 vCPUs (AMD EPYC), summing to 18 s.", "Together these used 4.0 vCPU-minutes."]}}